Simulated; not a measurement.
{"formula": "Na2TlNiO4", "space_group": "P2/m", "property": "orbital make-up of the electronic states", "method": {"name": "r²SCAN+U (U = 2.4 eV on Ni), with Löwdin's projections of the states", "program": "our DFT code", "known_error": "In our tests on eleven compounds of Cr to Ni, VASP's U, which acts on other orbitals than our DFT code's, gave the d states 1 to 9 points more of the valence edge, in one made the lowest empty state another band's, and moved the d states' centre up by up to 0.4 eV and the anion's p down by up to 0.6 in the five where those were compared, while another choice of orbitals often changes a share by 10 to 60% of itself."}, "notes": ["Our DFT code projects the states on free atoms' orbitals, made orthogonal by Löwdin's method, and our own script averages over energy, so counts and shares are approximate.", "A shell's centre is the mean energy of the middle 80% of its filled states, over all its element's atoms, and its marks are the means around their 10% and 90% points. Its count includes its share of the bonds, so a formally empty shell has one too.", "What a shell has below the lowest energy that is counted, as in the 2s bands of N, O and F, is left out, so its count can be short.", "Energies are from the Fermi level, and states are counted down to −12 eV, or −17 for Tl 6s. A shell may have gaps between its marks, so its centre is a mean and needn't be a level. Weight in a distant band can pull a mark far out, and the centre too.", "The U lowers the filled states of the shell that it acts on and raises the empty ones, so these figures depend on its size.", "Densities of states are of both spins, and are converged to about 5%, except beside narrow peaks and in dips. Those at the Fermi level are averaged over about 0.1 eV, so beside a steep edge they take in its tail.", "The rest of the states lies in shells that aren't named, such as most elements' outer s, or in no orbital, as between the atoms. Most metals' empty p shells aren't projected on, so their neighbours' counts and shares take in part of that weight.", "These states are calculated without spin–orbit coupling, which would split Tl 6p.", "The remaining notes are on the crystal's structure and ground state.", "r²SCAN+U can choose the wrong magnetic order, or give one to a crystal that really has none."], "caution": "The crystal's structure or ground state is in some doubt; see the notes after the results.", "values": {"filled_shells": {"Tl 6s": {"electrons_per_atom": 0.8, "centre_eV": -5.56, "lower_mark_eV": -6.2, "upper_mark_eV": -3.1}, "Tl 6p": {"electrons_per_atom": 0.7, "centre_eV": -3.35, "lower_mark_eV": -5.2, "upper_mark_eV": -1.5}, "Ni 3d": {"electrons_per_atom": 8.1, "centre_eV": -3.37, "lower_mark_eV": -5.0, "upper_mark_eV": -1.5}, "O 2p": {"electrons_per_atom": 5.0, "centre_eV": -2.34, "lower_mark_eV": -4.9, "upper_mark_eV": -0.5}}, "states_at_the_fermi_level_per_eV_per_atom": 0.035, "mean_states_per_eV_per_atom_in_ranges_from_the_fermi_level": {"−1.5 to 0 eV": 0.64, "−0.3 to 0 eV": 0.27, "0 to 0.3 eV": 0.025, "0 to 1.5 eV": 0.083}, "shares_at_the_fermi_level_percent": {"O 2p": 79, "Ni 3d": 16, "Tl 6p": 1, "the rest": 4}, "states_at_the_fermi_level_per_eV_per_atom_of_its_element": {"Tl 6s": 0.0, "Tl 6p": 0.002, "Ni 3d": 0.045, "O 2p": 0.055}}, "structure": {"cell": {"a": 5.457, "b": 3.222, "c": 5.615, "beta": 108.14}, "sites": [["Na", "1a", 0, 0, 0], ["Na", "1e", 0.5, 0.5, 0], ["Tl", "1f", 0, 0.5, 0.5], ["Ni", "1g", 0.5, 0, 0.5], ["O", "2m", 0.2848, 0, 0.71], ["O", "2n", 0.2805, 0.5, 0.2912]], "relaxed_in": "r²SCAN+U (U = 2.4 eV on Ni)", "starting_structure": "a calculated one from the Alexandria database"}, "ground_state": {"method": "r²SCAN+U", "program": "our DFT code", "energy_above_hull_meV_per_atom": 92, "magnetic_order": "antiferromagnetic", "kind_of_order_is_decided_in_this_method": false}, "notes_on_the_results": {"notes": ["Within 1.5 eV of the Fermi level the density of states, per eV and atom and averaged over about 0.1 eV, is highest (0.92) at −0.40 eV. Within 1.5 eV of the Fermi level it is lowest (0.000) at +1.40 eV.", "The remaining notes are on the crystal's structure and ground state.", "The magnetic order is undecided, since the lowest states are too close to rank with confidence.", "The electrons with a U may settle in several states, and this is the lowest that a search found in this cell.", "The crystal comes out as a metal with its U, which suits insulators: a U favours moments, and an order of charges or orbitals that would open a gap can be missed."]}, "run_times": {"this_property": ["Our DFT code, r²SCAN+U single point with density of states (16 atoms, 8×8×8 k-mesh, 14×14×14 k-mesh for the density of states, spin-polarised): 2.1 min on 16 vCPUs (Intel Xeon)."]}}